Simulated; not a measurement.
{"formula": "Zr5Sb3", "space_group": "P6_3/mcm", "property": "a calculation that gave no result", "of": {"calculation": "magnetocrystalline anisotropy", "settings": {"functional": "r2SCAN", "self-consistent": false}}, "method": {"name": "magnetocrystalline anisotropy, for the crystal as relaxed in r²SCAN", "program": "dft"}, "notes": ["The remaining notes are on the crystal's structure and ground state.", "A real form can lie above another if it is made at high pressure or temperature. DFT can also misrank two forms, as r²SCAN puts rutile above anatase, and hcp Co above bcc."], "caution": "The crystal's structure or ground state is in some doubt; see the notes after the results.", "structure": {"cell": {"a": 8.499, "c": 5.773}, "sites": [["Zr", "4d", "1/3", "2/3", 0], ["Zr", "6g", 0.2551, 0, 0.25], ["Sb", "6g", 0.6138, 0, 0.25]], "relaxed_in": "r²SCAN", "starting_structure": "a calculated one from the Materials Project"}, "ground_state": {"method": "r²SCAN", "program": "dft", "energy_above_hull_meV_per_atom": 21, "magnetic_order": "ferromagnetic", "kind_of_order_is_decided_in_this_method": false}, "notes_on_the_results": {"notes": ["The anisotropy is not settled, since the spins' response to spin–orbit coupling could not be solved.", "The remaining notes are on the crystal's structure and ground state.", "Another structure of this formula, one from the Materials Project in space group Pnma, lies 9 meV per atom below the crystal.", "The magnetic order is undecided, since the lowest states are too close to rank with confidence. DFT often gives a metal weak moments that the real one lacks, so this one's may not be real."]}, "run_times": {"this_calculation": ["r²SCAN single point with force-theorem magnetic anisotropy, stopped by an error (16 atoms, 175 k-points, spin-polarised): 51 s on 16 vCPUs (AMD EPYC)."]}}